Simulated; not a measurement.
{"property": "capture of carriers at a defect's level", "host": "orthorhombic Si₂N₂O", "formula": "Si2N2O", "space_group": "Cmc2_1", "defect": "Sb on a site of Si", "symbol": "Sb_Si", "level": "(0/-1)", "series": ["Capture at the levels of Sb_Si in orthorhombic Si₂N₂O", "Capture at the (0/-1) level of Sb_Si in orthorhombic Si₂N₂O, alone and with a neighbouring defect", "Capture at the (0/-1) level of defects on a site of Si in orthorhombic Si₂N₂O", "Capture at the (0/-1) level of Sb on a cation's site, in several hosts"], "method": "Every value is calculated by DFT, and not measured, in our plane-wave PAW DFT code. Each is under its method's name: the screened hybrid HSE06; DD-r²SCAN, which is r²SCAN with a share of 1/ε∞ = 0.311 of unscreened exact exchange; the middle-range hybrid HISS; or plain r²SCAN, whose gap is too narrow. The cell has 160 sites, on r²SCAN's lattice, with one mean-value k-point and smooth cutoffs centred on 510 eV (HSE06 and HISS) and 540 eV (DD-r²SCAN and r²SCAN). Each charge's start came from a search of many sites, shapes and spins in r²SCAN and HSE06. HSE06 relaxed those starts. To find two states that a downhill path joins, one charge's structure is then given the other charge and relaxed. Each method relaxed both states at those spins, and followed each along the line through the minima, with closed shells kept unpolarised. Lower electronic states were searched for at both minima's structures, and not at the other points. The points take a looser SCF tolerance than the default, which moved a test's energy by under 0.2 meV. Where the carrier leaves its orbital on the defect, the difference of the two curves is extended as a straight line. Levels have Kumagai and Oba's correction (Phys. Rev. B 89, 195205), and count from that method's own band edges. The ions beyond the cell are added, as a second vibration that a point charge displaces, to the relaxation energies, Huang–Rhys factors, light, barriers and cross-sections. Cross-sections follow Alkauskas, Yan and Van de Walle (Phys. Rev. B 90, 075202), on each method's anharmonic curves. All take HSE06's electron–phonon coupling with the bands within 26 meV of the edge, uncorrected for the cell's charge, and a point charge's Sommerfeld factor at HSE06's harmonic mean mass. That analysis is by our own code. There is no spin–orbit coupling, dispersion term, vibrational entropy or narrowing of the gap by vibrations.", "lab_check": {"result": "This kind missed most of the marks that were set before it was compared with measurements. Only its levels passed. The figures are HSE06's, mostly for Si, Ge and GaN, and no gate oxide or silicon nitride was checked.", "levels": "Passed in HSE06 and DD-r²SCAN, and missed in the other two. 55 of 57 were found, and missed by 0.13 eV on average (10% of the gap), and by up to 0.67. DD-r²SCAN's missed by 0.13, HISS's by 0.18 and r²SCAN's by 0.28. Differences within a host missed by 0.14 eV, which is 90% of their mean size, though those over 0.2 eV had the right sign in 93% of pairs. The only three in oxides (Ga₂O₃ and ZnO) were all about 0.4 eV too shallow (34 to 71% of their depth). HSE06's gaps of GaN and AlN are 8% too narrow, and the other hybrids' 5 to 16% too wide. Oxides' gaps may be further off.", "relaxation_energies": "Missed. 20 were too large by 0.17 eV on average (53% of the measured mean), as an offset and not a factor, and the other hybrids' were larger still. In GaN about 0.07 eV of that comes from how the measured ones are defined. Changes within a host were good to 28%, and those over 0.1 eV had the right sign in 96% of pairs. Ten phonon energies were 37% too low, largely as they leave out the ions beyond the cell.", "light": "Missed. All 16 energies were too low, by 0.45 eV on average (17%; DD-r²SCAN's missed by 12% and HISS's by 11%) and by up to 1.3 in ZnO, though changes over 0.2 eV within a host all had the right sign. Ten widths in GaN were within 11% on average, but their order was unreliable.", "cross_sections": "Missed badly. 30 of 44 got a value. The 16 that release under three times their relaxation energy were off by a median factor of 10, and by up to 10⁵. The other 14 were off by a median factor of about 6,000, and by up to 10¹⁰ or more, nearly all too low, as were all 7 at attractive centres.", "barriers": "Missed. The cross-sections' own had a value for only 11, which missed by 0.02 eV on average, or as much as their size. Of the 16 classical barriers on the curves, 8 were under 0.1 eV, and the rest were 0.12 to 2.3 eV. So a high barrier or a small cross-section here doesn't show that the real capture is slow."}, "known_error": "A random sample, of 69 levels of 25 defects, was repeated in HSE06 in a cell about twice as large, at one k-point. In gaps over 2 eV the levels moved by 0.3% of the gap on average, the relaxation energies by 1.5% of their mean and the barriers by 5% of theirs. In narrower gaps those were 1.3%, 7% and 27%, the last mostly in a few cases. Cross-sections typically moved under twofold, but at worst by over 10⁵ (in Ge). By the later, fuller set of those repeats, about one in nine distances between the minima, and one in seven Huang–Rhys factors, moved by 10% or more. Searching 26 crossings in all coordinates changed their barriers by about 20% of their mean, and lowered 5 by over 0.1 eV. In a small cell, VASP's HSE06 repeated 172 sums of the two relaxation energies to 0.3% of their mean in the wider gaps, and to 0.5% in the narrower. In one more it ended in another electronic state, and was 55% higher. A barrier that rests on an extended curve is rough. Searching 47 defects again, with three times the random moves, found a state that was over 0.1 eV lower at 5 of their 154 stable charges (3%), all in oxides.", "definitions": "Q is the mass-weighted distance along the straight line from the higher charge's minimum (x = 0) to the lower's (x = 1). A charge's relaxation energy is its energy at the other's structure above its own minimum. Its phonon energy is from the cell's curvature along Q about that minimum, and its Huang–Rhys factor counts the phonons in its relaxation. A barrier on the curves is the least classical energy at which the two states meet, with the carrier at its band's edge. Tunnelling or a crossing off the line can make a real activation energy far lower, and a repulsive centre's field adds to it. Marcus's is (released − λ)²/4λ, for the mean relaxation energy λ, where the two are within twofold. A capture is inverted if it releases more than the final charge's relaxation energy. Light's energies are vertical ones, between the level and that band's edge. They're given where they lie in the gap and both charges keep the carrier on the defect, and don't show that it glows. A width is at half height, for a Gaussian. It takes one vibration along the line for all those in the cell, and so is narrower than they would give wherever soft and stiff ones both take part. A cross-section is for direct capture by many phonons alone, into one final structure, and is the coefficient over √(3kT/m), with the density-of-states mass. It leaves out capture through excited or hydrogen-like states, other vibrations, Auger capture and light, so a real one can be far larger. The carrier is taken to be in its band, though many oxides trap holes by themselves. A host's atom between the sites, with an empty site beside it, has sometimes just swung aside by about 1 Å, with its bonds whole. A small v is a vacancy.", "band_gap_eV": {"HSE06": 6.6, "DD-r²SCAN": 8.05, "HISS": 7.43, "r²SCAN": 5.63}, "level_above_valence_band_eV": {"HSE06": 3.28, "DD-r²SCAN": 4.25, "HISS": 3.86, "r²SCAN": 2.64}, "distance_between_the_minima_u½Å": {"HSE06": 3.25, "DD-r²SCAN": 3.16, "HISS": 3.11, "r²SCAN": 3.34}, "longest_move_of_an_atom_Å": {"HSE06": 0.34, "DD-r²SCAN": 0.31, "HISS": 0.31, "r²SCAN": 0.33}, "part_of_each_relaxation_energy_from_ions_beyond_the_cell_eV": 0.24, "states": [{"charge": 0, "net_spin_μB": 1, "structure_in_HSE06": "One Sb lies 0.34 Å from a 4-fold site of Si, with 1 O at 1.98 Å and 3 N at 1.99 to 2.02 Å.", "relaxation_energy_eV": {"HSE06": 1.25, "DD-r²SCAN": 1.33, "HISS": 1.35, "r²SCAN": 1.18}, "phonon_energy_meV": {"HSE06": 27, "DD-r²SCAN": 29, "HISS": 30, "r²SCAN": 25}, "Huang_Rhys_factor": {"HSE06": 39.0, "DD-r²SCAN": 39.0, "HISS": 39.0, "r²SCAN": 39.0}}, {"charge": -1, "net_spin_μB": 0, "structure_in_HSE06": "One Sb lies 0.57 Å from a 4-fold site of Si, with 3 N at 2.06 to 2.15 Å and 1 O at 2.07 Å.", "relaxation_energy_eV": {"HSE06": 1.36, "DD-r²SCAN": 1.44, "HISS": 1.47, "r²SCAN": 1.3}, "phonon_energy_meV": {"HSE06": 32, "DD-r²SCAN": 33, "HISS": 34, "r²SCAN": 30}, "Huang_Rhys_factor": {"HSE06": 37.0, "DD-r²SCAN": 38.0, "HISS": 38.0, "r²SCAN": 37.0}}], "electron_capture": {"reaction": "Sb_Si(0) + e⁻ → Sb_Si(-1)", "centre": "neutral", "energy_released_eV": {"HSE06": 3.32, "DD-r²SCAN": 3.8, "HISS": 3.57, "r²SCAN": 2.99}, "Marcus's_barrier_eV": {"HSE06": 0.78, "DD-r²SCAN": 1.05, "HISS": 0.82, "r²SCAN": 0.62}, "emitted_light_eV": {"HSE06": 1.96, "DD-r²SCAN": 2.36, "HISS": 2.09, "r²SCAN": 1.69}, "its_width_at_0_K_eV": {"HSE06": 0.58, "DD-r²SCAN": 0.61, "HISS": 0.62, "r²SCAN": 0.56}, "absorbed_light_that_frees_the_carrier_eV": {"HSE06": 4.57, "DD-r²SCAN": 5.13, "HISS": 4.92, "r²SCAN": 4.17}, "direct_multiphonon_cross_section_at_300_K_cm²": {"HSE06": 3.3e-22, "DD-r²SCAN": 2.5e-24, "HISS": 1.5e-22, "r²SCAN": 7e-21}, "its_range_among_the_hybrids_in_decades": 2.1, "in_HSE06": {"coupling_eV_per_u½Å": 0.0097, "coupling_taken_at": "Sb_Si(-1)", "Sommerfeld_factor_at_300_K": 1.0, "coefficient_at_300_K_cm³_per_s": 5.6e-15, "cross_section_cm²": {"150 K": 5.1e-23, "450 K": 2.1e-21}, "its_activation_energy_near_300_K_eV": 0.1}}, "hole_capture": {"reaction": "Sb_Si(-1) + h⁺ → Sb_Si(0)", "centre": "attractive", "energy_released_eV": {"HSE06": 3.28, "DD-r²SCAN": 4.25, "HISS": 3.86, "r²SCAN": 2.64}, "barrier_rests_on_an_extended_curve_in": "HSE06", "barrier_on_the_curves_eV": {"DD-r²SCAN": "not found, as too few points count"}, "Marcus's_barrier_eV": {"HSE06": 0.74, "DD-r²SCAN": 1.48, "HISS": 1.06, "r²SCAN": 0.4}, "emitted_light_eV": {"HSE06": 2.02, "DD-r²SCAN": 2.92, "HISS": 2.51, "r²SCAN": 1.46}, "its_width_at_0_K_eV": {"HSE06": 0.57, "DD-r²SCAN": 0.59, "HISS": 0.59, "r²SCAN": 0.55}, "absorbed_light_that_frees_the_carrier_eV": {"HSE06": 4.64, "DD-r²SCAN": 5.69, "HISS": 5.33, "r²SCAN": 3.93}, "doubts_on_the_cross_section": "An attractive centre often captures much faster through its hydrogen-like states.", "direct_multiphonon_cross_section_at_300_K_cm²": {"HSE06": 5.3e-20, "HISS": 8.5e-23, "r²SCAN": 5.8e-17}, "its_range_among_the_hybrids_in_decades": 2.8, "in_HSE06": {"coupling_eV_per_u½Å": 0.037, "coupling_taken_at": "Sb_Si(0)", "Sommerfeld_factor_at_300_K": 41.0, "coefficient_at_300_K_cm³_per_s": 4.1e-13, "cross_section_cm²": {"150 K": 2e-20, "450 K": 2.1e-19}, "its_activation_energy_near_300_K_eV": 0.07}}, "agreement_between_methods": {"the_level_lies": {"in the gap's lower half": "HSE06 and r²SCAN", "in the gap's upper half": "DD-r²SCAN and HISS"}, "the_lower_barrier_on_the_curves_is": {"the electron's": "HSE06 and HISS", "neither, within 0.05 eV or both too high": "r²SCAN"}, "the_electron's_capture_is": {"inverted": "HSE06, DD-r²SCAN, HISS and r²SCAN"}, "the_hole's_capture_is": {"inverted": "HSE06, DD-r²SCAN, HISS and r²SCAN"}, "range_of_λ_among_the_hybrids_as_percent_of_its_mean": 8}, "atoms_in_HSE06": {"orbital_that_takes_the_carrier": "By Löwdin's projections at x = 0.5 and one k-point, which can make like atoms differ, it has 44% on Sb1 (mostly s), 20% on N3 (mostly p), 18% on O1 (mostly p) and 5% on N1 (mostly p), and 1% on the half of the atoms that is furthest from the defect.", "bonds_and_near_distances_that_change_most_Å_from_0_to_-1": ["N2–Sb1 2.021 → 2.153", "N3–Sb1 2.024 → 2.125", "O1–Sb1 1.978 → 2.075", "N1–Sb1 1.988 → 2.058", "Si1–N3 1.690 → 1.656", "N3–Si2 1.686 → 1.654"], "columns": "atom | place at x = 0, in Å from the defect's middle | move to x = 1, in Å | moments at x = 0 and 1, in μB | Bader charges likewise", "nearest_atoms": ["Sb1 | 0.00 0.00 0.00 | 0.14 0.16 -0.09 | 0.38 0.00 | 2.24 1.84", "O1 | 1.69 0.30 0.98 | 0.06 -0.23 0.24 | 0.20 0.00 | -1.46 -1.56", "N1 | -1.33 1.15 0.92 | -0.03 -0.01 -0.01 | 0.05 0.00 | -2.14 -2.19", "N2 | -0.58 -1.73 0.87 | 0.05 0.06 -0.05 | 0.01 0.00 | -2.15 -2.19", "N3 | -0.88 -0.41 -1.78 | -0.12 -0.05 0.01 | 0.19 0.00 | -2.12 -2.25", "Si1 | -0.32 -1.88 -2.40 | -0.04 0.03 0.01 | 0.02 0.00 | 3.24 3.24", "Si2 | -1.66 0.94 -2.40 | -0.03 -0.04 0.00 | 0.02 0.00 | 3.24 3.24"]}, "curves_in_HSE06": {"columns": "x | Q in u½Å | the cell's energy in eV above its own minimum, of Sb_Si(0) | of Sb_Si(-1). Brackets mark a point that the curve leaves out, as one charge's electrons are changing their state there or before it, and a dash one that wasn't obtained.", "points": ["-1.81 | -5.90 | 2.655 | (5.868)", "-1.33 | -4.32 | 1.403 | 4.372", "-0.83 | -2.71 | 0.577 | 3.074", "0.00 | 0.00 | 0.000 | 1.118", "0.25 | 0.81 | 0.060 | 0.659", "0.50 | 1.63 | 0.245 | 0.304", "0.75 | 2.44 | 0.561 | 0.079", "1.00 | 3.25 | 1.009 | 0.000", "1.34 | 4.35 | 1.814 | 0.147", "1.68 | 5.46 | 2.829 | 0.600", "2.04 | 6.63 | (4.041) | 1.391", "2.43 | 7.90 | (5.411) | 2.583"]}, "host_crystal": {"primitive_cell_Å": ["0.0000 0.0000 4.8559", "4.4423 2.7505 0.0000", "-4.4423 2.7505 0.0000"], "supercell_matrix": [[-2, 2, 1], [-2, -2, -1], [0, -2, 1]], "nearest_image_Å": 13.5, "means_over_directions_in_r²SCAN": {"optical_permittivity": 3.21, "static_permittivity": 5.98, "mean_longitudinal_optical_phonon_meV": 130}, "masses_of_one_band_and_valley_in_HSE06": {"electron": {"density_of_states": 0.46, "harmonic_mean": 0.46}, "hole": {"density_of_states": 2.3, "harmonic_mean": 2.3}}}, "run_times": ["HSE06 relaxation and search for lower electronic states in our DFT code, 3 runs (160 atoms): 20 to 26 s each on one H100.", "HSE06 in our DFT code: both charges' relaxations, the points of both curves, and the searches for lower electronic states (160 atoms): 190 s on one H100.", "HSE06 relaxation of the perfect supercell, and band edges in the primitive cell, in our DFT code (160 atoms): 15 s on one H200.", "HSE06 electron–phonon couplings with the band edges in our DFT code (160 atoms): 117 s on one H100.", "DD-r²SCAN in our DFT code: both charges' relaxations, the points of both curves, and the searches for lower electronic states (160 atoms): 217 s on one H100.", "DD-r²SCAN relaxation of the perfect supercell, and band edges in the primitive cell, in our DFT code (160 atoms): 26 s on one H200.", "HISS in our DFT code: both charges' relaxations, the points of both curves, and the searches for lower electronic states (160 atoms): 188 s on one H100.", "HISS relaxation of the perfect supercell, and band edges in the primitive cell, in our DFT code (160 atoms): 36 s on one H200.", "r²SCAN in our DFT code: both charges' relaxations, the points of both curves, and the searches for lower electronic states (160 atoms): 663 s on 32 vCPUs (AMD EPYC 9755).", "r²SCAN relaxation of the perfect supercell, and band edges in the primitive cell, in our DFT code (160 atoms): 18 s on 32 vCPUs (AMD EPYC)."]}